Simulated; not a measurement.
{"formula": "HfTaNb4", "space_group": "C2/m", "property": "plasma frequency and Fermi velocity", "method": {"name": "r²SCAN", "program": "The DFT code and BoltzTraP2 26.3.1", "known_error": "In our tests on 28 metals, its plasma frequencies missed the measured ones by 13% in the median and were mostly too high, most of all in the magnets Fe and FeSn, at 1.7 and 2.6 times the measured."}, "notes": ["The sums over the Fermi surface are at 300 K, without spin–orbit coupling. The plasma frequency is Drude's, unscreened. All electrons are taken to have one mean free path λ, which isn't calculated. Correlations that make electrons heavier are left out."], "caution": "Some of these results are doubtful; see the notes after them.", "values": {"plasma_frequency_eV": 6.11, "rms_fermi_velocity_1e5_m_per_s": 4.09, "resistivity_times_mean_free_path_1e-16_ohm_m2": 5.79, "lowest_plasma_frequency_eV": 5.01, "highest_plasma_frequency_eV": 6.94, "resistivity_times_mean_free_path_along_best_axis_1e-16_ohm_m2": 4.46, "resistivity_times_mean_free_path_along_worst_axis_1e-16_ohm_m2": 8.69}, "structure": {"cell": {"a": 10.554, "b": 3.334, "c": 6.716, "beta": 108.86}, "sites": [["Hf", "2a", 0, 0, 0], ["Ta", "2c", 0, 0, 0.5], ["Nb", "4i", 0.3261, 0, 0.1704], ["Nb", "4i", 0.3273, 0, 0.6553]], "relaxed_in": "r²SCAN", "starting_structure": "a calculated one from the Alexandria database"}, "ground_state": {"method": "r²SCAN", "program": "dft", "energy_above_hull_meV_per_atom": 42, "magnetic_order": "none"}, "notes_on_the_results": {"notes": ["The plasma frequency is 6.94 eV along b, 6.23 at 3° from c and 5.01 at 3° from the normal to the bc plane, with a root mean square of 6.11. On their own k-mesh, these sums have 1.59 states per eV and atom at the Fermi level.", "The resistivity times λ is 4.46 × 10⁻¹⁶ Ω m² along b, 5.59 along c and 8.69 normal to the bc plane, with a harmonic mean of 5.79.", "A check of the slopes at some points suggests that the interpolation makes the plasma frequency about 3% too low.", "The remaining notes are on the crystal's structure and ground state.", "The crystal's relaxation began in space group P-1 with 6 atoms in the primitive cell, and ended within 0.03 Å of the higher symmetry of space group C2/m."]}, "run_times": {"this_property": ["r²SCAN single point with band energies, 11 runs (6 atoms, 420 k-points): from 11 s (bands at 361 k-points) to 24 s (bands at 2,040 k-points) on 16 vCPUs, summing to 3.1 min.", "BoltzTraP2, band interpolation and Boltzmann transport, 3 runs (6 atoms, 9 bands): from 6 s (361 irreducible k-points) to 45 s (2,858 irreducible k-points) on 4 vCPUs (AMD EPYC), summing to 61 s.", "BoltzTraP2, band interpolation and Boltzmann transport (6 atoms, 9 bands, 8,162 irreducible k-points): 2.7 min on 32 vCPUs (AMD EPYC).", "Together these used 2.3 vCPU-hours."]}}